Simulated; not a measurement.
{"formula": "YAgAl", "space_group": "Pnma", "property": "relaxed structure and formation energy", "method": {"name": "r²SCAN", "program": "dft", "known_error": "On alloys and other crystals with few anions or none in our tests, it missed measured formation enthalpies by 0.05 eV per atom and volumes by 1.5% on average. Its competing phases and elements may have used any of our builds. Put on one zero, their energies agreed within 0.13 meV per atom in nine of ten, but about one magnetic run in fifty ended in another state."}, "notes": ["A learned potential took the relaxation's first steps, and DFT finished it. No distortion of lower symmetry was looked for, except any that an order of spins or orbitals brings, so the crystal may be unstable against one.", "The hull is built from a list of measured and predicted phases of these elements, in the same method. Most of those were relaxed by a learned potential and then loosely by DFT, which in a few left the potential's cell as it was.", "In our tests the cohesive energies of 22 transition metals missed by 0.4 eV per atom on average, and a compound carries its elements' errors in proportion.", "The states at the Fermi level are averaged over about 0.1 eV.", "The formation energy is relative to hcp Y (ferromagnetic in r²SCAN, unlike the real metal; the moments lower that metal by about 40 meV per Y atom), fcc Ag and fcc Al."], "values": {"formation_energy_eV_per_atom": -0.45, "energy_above_hull_meV_per_atom": 19, "cohesive_energy_eV_per_atom": 3.98, "band_gap_eV": 0.0, "states_at_fermi_level_per_eV_per_atom": 0.51, "unenhanced_sommerfeld_coefficient_mJ_per_K2_per_mol_of_atoms": 1.21, "density_g_per_cm3": 5.77, "volume_Å3_per_atom": 21.45, "magnetic_order": "none", "dimensions_of_bonding": 3, "is_polar": false, "nearest_neighbours_Å": {"Ag–Al": 2.64, "Y–Ag": 3.12}, "neighbours": {"Y": "6 Ag at 3.12 to 3.31 Å, 6 Al at 3.14 to 3.30 Å and 2 Y at 3.67 Å", "Ag": "4 Al (2 at 2.64, 1 at 2.68 and 1 at 2.88 Å) and 6 Y at 3.12 to 3.31 Å", "Al": "4 Ag (2 at 2.64, 1 at 2.68 and 1 at 2.88 Å) and 6 Y at 3.14 to 3.30 Å"}, "shortest_distances_of_other_pairs_Å": {"Al–Al": 3.85, "Ag–Ag": 3.96}, "lowest_mixture_of_other_formulas": [{"formula": "YAg2", "space_group": "I4/mmm", "share_of_atoms": 0.5, "formation_energy_eV_per_atom": -0.315, "structure_is_from": "the Materials Project"}, {"formula": "YAl2", "space_group": "Fd-3m", "share_of_atoms": 0.5, "formation_energy_eV_per_atom": -0.581, "structure_is_from": "the Materials Project"}], "energy_above_that_mixture_meV_per_atom": -2}, "structure": {"cell": {"a": 7.22, "b": 4.561, "c": 7.816}, "sites": [["Y", "4c", 0.0051, 0.25, 0.2094], ["Ag", "4c", 0.2955, 0.25, 0.9143], ["Al", "4c", 0.1939, 0.25, 0.5844]], "relaxed_in": "r²SCAN", "before_relaxation": {"source": "a calculated one from the Alexandria database", "space_group": "Pnma", "cell": {"a": 7.244, "b": 4.59, "c": 7.838}, "sites": [["Y", "4c", 0.0051, 0.25, 0.2075], ["Ag", "4c", 0.2958, 0.25, 0.9138], ["Al", "4c", 0.1934, 0.25, 0.5845]]}}, "notes_on_the_results": {"notes": ["The crystal lies 19 meV per atom above another structure of this formula, one built by analogy with a form of CeAgGa, in space group Imm2. That structure has a formation energy of −0.469 eV per atom and 21.5 Å³ per atom, and is listed with 6 atoms in its primitive cell. On its own mesh of k-points, that structure's gap is zero in r²SCAN.", "The relaxed crystal is itself among the listed phases, one built by analogy with a form of YAuAl.", "No lower state came from starting with parallel or opposed spins."]}, "run_times": {"relaxation_and_ground_state": ["The learned potential PET-MAD, first guess at the structure, which DFT may not use (12 atoms): 10 s on 4 vCPUs (AMD EPYC).", "r²SCAN single point, 7 runs (12 atoms): from 12 s (128 k-points, light settings) to 51 s (128 k-points, spin-polarised, light settings) on 4 vCPUs (Intel Xeon), summing to 4.2 min.", "r²SCAN single point, 4 runs: from 10 s (12 atoms, 128 k-points, spin-polarised, light settings) to 71 s (24 atoms, 64 k-points, spin-polarised, light settings) on 16 vCPUs, summing to 2.4 min.", "r²SCAN relaxation (12 atoms, 144 k-points, 5 steps): 10 s on 16 vCPUs (Intel Xeon).", "r²SCAN single point with band energies (12 atoms, 168 k-points, bands at 176 k-points): 19 s on 16 vCPUs (Intel Xeon).", "Together these used 64 vCPU-minutes."]}}